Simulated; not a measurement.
{"material": "I4/mcm Fe₂B(101) on P-6m2 WN(0001)", "family": "joints between two conductors", "design": {"substrate": "WN", "film": "Fe2B", "fit": 1}, "method": "One abrupt interface between two stoichiometric slabs in vacuum, at 0 K, with the film strained to the substrate. Indices are on the axes of each space group's standard setting. Each crystal was relaxed beforehand in r²SCAN+rVV10 in VASP. The learned potential PET-MAD ranked its faces and endings, and with D3 chose the arrangement, and but for magnetic metals and some other magnets set the film's thinning and inner displacements and each slab's far face, which DFT holds as they are. r²SCAN+rVV10 in our DFT code (PAW, 480 eV, dipole correction) relaxed up to 6 Å on each side of the interface, and the same atoms of each slab alone, for up to three pairs of endings. The values are those of the pair with the highest work of separation less the cost of its two cuts, which is the potential's less what the bare slabs gain in DFT.", "check_against_measurements": {"summary": "The works were compared with published values for 30 pairs. The 6 pairs of solid elements, whose values rest on estimated surface energies, were 0.27 J/m² off (root mean square), but the 24 of a metal on a carbide, nitride or boride, mostly measured as liquid drops and then raised by 28% (the median by which the solid metals' calculated surface energies exceed their liquids' measured surface tensions), were 1.3 J/m² too high on average, and their differences hardly beat predicting none (1.15 against 1.26 J/m²). The work functions of 41 faces, nearly all of elements, were 0.31 eV off, and 0.11 eV too low on average. Works between other compounds, and the distance, are unchecked. About a fifth of the library was added after this comparison: most of its magnets, ordered alloys and semimetals, every crystal of over 24 atoms, and those with Pr, Nd or a noble gas.", "properties": {"work of separation": {"bar": "missed, with an error in a change of 1.18 J/m², against a bar of 0.45 and 1.44 for predicting no change", "least_change_taken_as_resolved": "1.45 J/m²"}, "contact potential": {"bar": "missed, with an error in a change of 0.41 eV, against a bar of 0.30 and 0.82 for predicting no change", "least_change_taken_as_resolved": "0.45 eV"}}}, "warnings": ["Nothing tests how far the two crystals would react in time, or whether this interface could be grown. Other faces, endings or oxygen contents can give very different values."], "caution": "Some of these results are doubtful; see the notes after them.", "substrate": {"formula": "WN", "space_group": "P-6m2", "lattice_lengths_A": [2.845, 2.845, 2.888], "face": "(0001)", "cells_in_the_ending": 1, "outer_planes_before_relaxing": "W, N at 1.4 Å, W at 2.9 Å", "on_the_relaxed_bare_face": "each element's outermost atom lies at a depth of 0.0 Å for W and 1.4 Å for N", "bare_work_function_eV": 5.29}, "film": {"formula": "Fe2B", "space_group": "I4/mcm", "lattice_lengths_A": [5.081, 5.081, 4.226], "face": "(101)", "cells_in_the_ending": 1, "outer_planes_before_relaxing": "FeB, Fe at 0.5 Å, FeB at 1.8 Å, Fe at 2.2 Å", "on_the_relaxed_bare_face": "each element's outermost atom lies at a depth of 0.0 Å for Fe and 0.4 Å for B", "note": "The lattice lengths are the unstrained crystal's, and the bare levels the strained film's.", "bare_work_function_eV": 4.21}, "fit": "3 cells of Fe₂B(101) on 7 of WN(0001), with [010] along [1-100], in 49.1 Å² and 119 atoms; the film is strained by +0.4% and −3.0% in the plane and +1.4% along its normal", "values": {"work_of_separation_J_per_m2": 5.99, "shortest_distance_across_A": 2.26, "contact_potential_eV": -1.08}, "standard_errors": {}, "definitions": {"work_of_separation_J_per_m2": "The energy to part the interface into two relaxed slabs, with the film still strained.", "shortest_distance_across_A": "The shortest distance between an atom of the substrate and one of the film.", "contact_potential_eV": "The film's work function less the substrate's, on the bare faces that join."}, "search": ["the learned potential PET-MAD, with D3's dispersion, relaxed 32 placings of 2 pairs of endings, and has a work of separation of 6.96 J/m² for this one", "WN ends, before relaxing and in one cell of its face, in W, N at 1.4 Å, W at 2.9 Å", "Fe₂B ends, before relaxing and in one cell of its face, in FeB, Fe at 0.5 Å, FeB at 1.8 Å, Fe at 2.2 Å", "the potential has no spin, and was given Cr in place of Fe", "in the search, ferromagnetic Fe₂B kept its bulk's structure throughout"], "other_endings": [], "bonding": "shortest distance across 2.26 Å (B–W, the film's atom first); contacts within 1.17 times their covalent radii and 0.7 Å of both atoms' shortest: B–W 12.2 per nm² at 2.26–2.54 Å, Fe–W 42.8 per nm² at 2.37–3.01 Å", "structure": {"cell_A": [[0.0, 4.927, 0.0], [-9.957, -2.464, 0.0], [0.0, 0.0, 35.84]], "symbols": "N W N W N W N W N W N W N W N W N W N W N W N W N W N W N W N W N W N W N W N W N W N W N W N W N W N W N W N W Fe B Fe Fe B Fe Fe B Fe Fe B Fe Fe B Fe Fe B Fe Fe B Fe Fe B Fe Fe B Fe Fe B Fe Fe B Fe Fe B Fe Fe B Fe Fe B Fe Fe B Fe Fe B Fe Fe B Fe Fe B Fe Fe B Fe Fe B Fe Fe B Fe", "substrate_atoms": 56, "positions_from_the_learned_potential_A": [[-8.53, 1.65, 6.86], [-8.53, 0.0, 7.98], [-8.53, 1.64, 9.52], [-8.53, 0.0, 10.89], [-8.54, 1.65, 12.31], [-8.52, 0.0, 13.72], [-8.5, 1.63, 15.04], [-8.68, -0.06, 16.55], [-5.68, 1.65, 6.86], [-5.68, 0.0, 7.98], [-5.69, 1.64, 9.52], [-5.69, 0.0, 10.89], [-5.69, 1.64, 12.32], [-5.69, 0.01, 13.82], [-5.68, 1.67, 15.08], [-6.18, -0.44, 17.32], [-7.11, -0.82, 6.86], [-7.11, 2.47, 7.98], [-7.11, -0.82, 9.52], [-7.11, 2.47, 10.89], [-7.1, -0.81, 12.32], [-7.1, 2.48, 13.75], [-7.14, -0.83, 15.1], [-7.11, 2.18, 16.66], [-2.84, 1.65, 6.86], [-2.84, 0.0, 7.98], [-2.84, 1.64, 9.52], [-2.84, 0.0, 10.89], [-2.85, 1.65, 12.32], [-2.84, -0.02, 13.75], [-2.84, 1.61, 15.12], [-3.03, -0.04, 16.71], [-4.26, -0.82, 6.86], [-4.26, 2.47, 7.98], [-4.26, -0.82, 9.52], [-4.27, 2.47, 10.89], [-4.27, -0.82, 12.32], [-4.27, 2.47, 13.75], [-4.26, -0.83, 15.07], [-4.27, 2.42, 16.64], [-9.95, -0.82, 6.86], [-9.95, -2.46, 7.98], [-9.95, -0.82, 9.52], [-9.96, -2.46, 10.89], [-0.0, 1.64, 12.3], [-0.02, 4.91, 13.8], [-0.0, 1.66, 15.01], [-0.04, 4.69, 17.29], [-1.42, 4.11, 6.86], [-1.42, 2.47, 7.98], [-1.42, 4.11, 9.52], [-1.42, 2.47, 10.89], [-1.42, 4.11, 12.32], [-1.43, 2.48, 13.73], [-1.46, 4.07, 15.09], [-1.41, 2.28, 16.61], [-2.7, 1.22, 28.98], [-1.37, 2.86, 28.71], [-3.35, 3.68, 28.44], [-4.66, 2.04, 27.34], [-0.01, 2.86, 27.06], [-1.99, 2.04, 26.79], [-3.3, 3.68, 25.69], [-5.29, 2.86, 25.42], [-0.64, 3.68, 25.14], [-1.95, 2.04, 24.04], [-3.93, 2.86, 23.77], [-2.6, -0.43, 23.5], [-0.59, 3.68, 22.4], [-2.58, 2.86, 22.12], [-4.56, 3.68, 21.85], [-2.55, -0.43, 20.75], [-1.22, 2.86, 20.47], [-3.2, 2.04, 20.2], [-4.51, 3.68, 19.1], [-9.82, 0.4, 18.83], [-1.85, 3.68, 18.55], [-6.02, -1.24, 28.98], [-4.68, 0.4, 28.71], [-6.67, 1.22, 28.44], [-7.98, -0.43, 27.34], [-3.33, 0.4, 27.06], [-5.31, -0.43, 26.79], [-6.62, 1.22, 25.69], [-8.61, 0.4, 25.42], [-3.96, 1.22, 25.14], [-5.27, -0.43, 24.04], [-7.25, 0.4, 23.77], [-5.92, 2.04, 23.5], [-3.91, 1.22, 22.4], [-5.89, 0.4, 22.12], [-7.88, 1.22, 21.85], [-5.87, 2.04, 20.75], [-4.54, 0.4, 20.47], [-6.52, -0.43, 20.2], [-7.83, 1.22, 19.1], [-3.18, 0.4, 18.83], [-5.17, 1.22, 18.55], [-9.34, 1.22, 28.98], [-8.0, 2.86, 28.71], [-0.03, 1.22, 28.44], [-1.34, 4.5, 27.34], [-6.65, 2.86, 27.06], [-8.63, 2.04, 26.79], [-9.94, -1.24, 25.69], [-1.97, 0.4, 25.42], [-7.27, -1.24, 25.14], [-8.59, 2.04, 24.04], [-0.61, 0.4, 23.77], [-9.24, -0.43, 23.5], [-7.23, -1.24, 22.4], [-9.21, -2.07, 22.12], [-1.24, 1.22, 21.85], [-9.19, -0.43, 20.75], [-7.86, 2.86, 20.47], [-9.84, 2.04, 20.2], [-1.2, 1.22, 19.1], [-6.5, 2.86, 18.83], [-8.48, -1.24, 18.55]], "relaxed_positions_A": [[-8.53, 1.65, 6.86], [-8.53, 0.0, 7.98], [-8.53, 1.64, 9.52], [-8.53, 0.0, 10.89], [-8.53, 1.64, 12.32], [-8.51, -0.01, 13.73], [-8.54, 1.63, 15.07], [-8.68, -0.07, 16.53], [-5.68, 1.65, 6.86], [-5.68, 0.0, 7.98], [-5.69, 1.64, 9.52], [-5.69, 0.0, 10.89], [-5.69, 1.64, 12.31], [-5.69, -0.01, 13.84], [-5.69, 1.65, 15.09], [-6.17, -0.37, 17.32], [-7.11, -0.82, 6.86], [-7.11, 2.47, 7.98], [-7.11, -0.82, 9.52], [-7.11, 2.47, 10.89], [-7.1, -0.82, 12.32], [-7.11, 2.48, 13.76], [-7.1, -0.84, 15.17], [-7.14, 2.27, 16.63], [-2.84, 1.65, 6.86], [-2.84, 0.0, 7.98], [-2.84, 1.64, 9.52], [-2.84, 0.0, 10.89], [-2.85, 1.64, 12.34], [-2.83, -0.04, 13.78], [-2.86, 1.62, 15.18], [-2.99, 0.02, 16.78], [-4.26, -0.82, 6.86], [-4.26, 2.47, 7.98], [-4.26, -0.82, 9.52], [-4.27, 2.47, 10.89], [-4.27, -0.82, 12.31], [-4.27, 2.48, 13.76], [-4.24, -0.82, 15.1], [-4.28, 2.46, 16.59], [-9.95, -0.82, 6.86], [-9.95, -2.46, 7.98], [-9.95, -0.82, 9.52], [-9.96, -2.46, 10.89], [-0.0, 1.64, 12.3], [-0.02, 4.89, 13.81], [-0.02, 1.62, 15.03], [-0.02, 4.74, 17.3], [-1.42, 4.11, 6.86], [-1.42, 2.47, 7.98], [-1.42, 4.11, 9.52], [-1.42, 2.47, 10.89], [-1.43, 4.1, 12.31], [-1.44, 2.48, 13.75], [-1.44, 4.07, 15.13], [-1.42, 2.33, 16.59], [-2.69, 1.22, 28.95], [-1.35, 2.86, 28.68], [-3.34, 3.69, 28.4], [-4.65, 2.04, 27.3], [0.0, 2.86, 27.03], [-1.98, 2.04, 26.76], [-3.29, 3.69, 25.66], [-5.28, 2.86, 25.38], [-0.63, 3.69, 25.11], [-1.94, 2.04, 24.01], [-3.92, 2.86, 23.74], [-2.58, -0.41, 23.49], [-0.57, 3.68, 22.37], [-2.58, 2.86, 22.16], [-4.56, 3.69, 21.82], [-2.53, -0.43, 20.82], [-1.21, 2.85, 20.49], [-3.18, 2.09, 20.26], [-4.45, 3.69, 19.02], [-9.86, 0.37, 18.57], [-1.94, 3.62, 18.67], [-6.01, -1.24, 28.95], [-4.67, 0.4, 28.68], [-6.66, 1.22, 28.4], [-7.97, -0.42, 27.3], [-3.32, 0.4, 27.03], [-5.3, -0.42, 26.76], [-6.61, 1.22, 25.66], [-8.6, 0.4, 25.38], [-3.94, 1.22, 25.11], [-5.26, -0.42, 24.01], [-7.24, 0.4, 23.74], [-5.91, 2.06, 23.47], [-3.92, 1.2, 22.38], [-5.92, 0.4, 22.13], [-7.87, 1.21, 21.81], [-5.85, 2.03, 20.73], [-4.46, 0.4, 20.43], [-6.47, -0.39, 20.16], [-7.83, 1.19, 18.95], [-3.2, 0.43, 19.0], [-5.05, 1.3, 18.57], [-9.33, 1.22, 28.95], [-7.99, 2.86, 28.68], [-0.02, 1.22, 28.4], [-1.33, 4.5, 27.3], [-6.64, 2.86, 27.03], [-8.62, 2.04, 26.76], [-9.93, -1.24, 25.66], [-1.96, 0.4, 25.38], [-7.26, -1.24, 25.11], [-8.57, 2.04, 24.01], [-0.6, 0.4, 23.74], [-9.22, -0.42, 23.47], [-7.22, -1.25, 22.35], [-9.2, -2.06, 22.07], [-1.22, 1.22, 21.82], [-9.19, -0.4, 20.69], [-7.84, 2.83, 20.47], [-9.83, 2.02, 20.14], [-1.26, 1.2, 19.02], [-6.45, 2.87, 18.8], [-8.42, -1.28, 18.66]], "largest_force_eV_per_A": 0.054}, "notes_on_the_results": {"warnings": ["The crystals have begun to react or mix, and the values include that. These atoms have lost at least half of their shortest bonds to their own crystal, and are bonded to the other: 1 W of WN (from N to B)."]}, "run_times": ["structure search with the learned potential PET-MAD and D3 (119 atoms): 236 s on 16 vCPUs (AMD EPYC).", "r²SCAN+rVV10 relaxation of a slab in our DFT code, 3 runs (56 to 119 atoms): 43 to 1,058 s each on 16 vCPUs (AMD EPYC, Intel Xeon).", "r²SCAN+rVV10 single point of a slab in our DFT code (119 atoms): 763 s on 60 vCPUs (Intel Xeon).", "r²SCAN+rVV10 single point of a slab in our DFT code, 2 runs (56 to 63 atoms): 44 to 236 s each on 16 vCPUs (AMD EPYC, Intel Xeon)."]}